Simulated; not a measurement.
{"formula": "KGdTe2", "space_group": "R-3m", "property": "band gap and magnetic moments under pressure", "method": {"name": "r²SCAN+rVV10, from cells of slightly less and more volume with the shape and atoms relaxed, at 0 K", "program": "dft", "known_error": "In our tests of r²SCAN on nine mostly stiff crystals without moments, the gap's dE/d ln V was on average 1.0 eV from the measured one and its dE/dP 7 meV per GPa, though a soft crystal's error per GPa can be many times that, and those tests say nothing of a magnet's slopes."}, "notes": ["The slopes leave out spin–orbit coupling, which can change them.", "The remaining notes are on the crystal's structure and ground state.", "The gap in r²SCAN+rVV10 is typically 20 to 30% too narrow, by our tests.", "With spin–orbit coupling a gap in r²SCAN+rVV10 is usually too narrow, so it needn't be nearer the real one than the gap without.", "r²SCAN+rVV10 can choose the wrong magnetic order, or give one to a crystal that really has none."], "values": {"gap_slope_with_pressure_meV_per_GPa": -76.3, "gap_slope_with_log_volume_eV": 2.39, "least_direct_gap_slope_with_log_volume_eV": 2.39, "log_moment_slope_with_log_volume": 0.01, "hydrostatic_bulk_modulus_GPa": 31.3}, "structure": {"cell": {"a": 4.501, "c": 24.287}, "sites": [["K", "3a", 0, 0, 0], ["Gd", "3b", 0, 0, 0.5], ["Te", "6c", 0, 0, 0.2378]], "relaxed_in": "r²SCAN+rVV10", "starting_structure": "a measured one from the Crystallography Open Database"}, "ground_state": {"method": "r²SCAN+rVV10", "program": "dft", "energy_above_hull_meV_per_atom": 0, "band_gap_eV": 1.61, "band_gap_with_spin_orbit_eV": 1.35, "magnetic_order": "antiferromagnetic"}, "notes_on_the_results": {"notes": ["With 2% less and more volume (steps of 0.02 in ln V), and the shape and atoms relaxed, in the same magnetic order, the pressure changes by +0.65 and −0.60 GPa, which is a bulk modulus of 31.3 GPa. Each 1% of volume changes a by 0.29% and c by 0.41%.", "The r²SCAN+rVV10 gap changes by −49 meV when squeezed and by +47 meV when stretched, so dE/d ln V is 2.39 eV and dE/dP is −76.3 meV per GPa.", "The gap stays direct, so the least direct gap has nearly the same slope.", "The integral of the spin density's size, which is 1.80 μB per atom, changes by −0.02% when squeezed and by +0.02% when stretched, so d ln m/d ln V is 0.01."]}, "run_times": {"this_property": ["r²SCAN+rVV10 relaxation in a fixed cell, 7 runs (8 atoms, 140 k-points, spin-polarised): from 10 s (1 step) to 20 s (3 steps) on 16 vCPUs (AMD EPYC), summing to 1.9 min.", "r²SCAN+rVV10 single point with band energies, 3 runs (8 atoms, 140 k-points, bands at 61 k-points, spin-polarised): 20 to 24 s each on 16 vCPUs (AMD EPYC), summing to 66 s.", "Together these used 47 vCPU-minutes."]}}